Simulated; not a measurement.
{"formula": "Cs2KGdCl6", "space_group": "Fm-3m", "property": "Bader charges", "method": {"name": "r²SCAN+rVV10, with Bader's analysis of the density", "program": "our DFT code", "known_error": "In our tests on over 100 crystals, our DFT code's and VASP's mean charges of an element differed by 0.01 e in the median, and by about 0.3 e at most, in perchlorates, where our DFT code's match a calculation with all the electrons."}, "notes": ["A Bader charge is not an oxidation state: in a salt it's usually smaller, and in an alloy it also counts how the atoms share the space.", "Our own script averages the atoms' charges, and gives any maximum of the density on a bond between two like atoms of a non-metal or metalloid to those atoms.", "The remaining notes are on the crystal's structure and ground state.", "The gap of a halide in r²SCAN+rVV10 is typically 25 to 35% too narrow, by our tests.", "r²SCAN+rVV10 can choose the wrong magnetic order, or give one to a crystal that really has none."], "caution": "The crystal's structure or ground state is in some doubt; see the notes after the results.", "structure": {"cell": {"a": 11.133}, "sites": [["Cs", "8c", 0.25, 0.25, 0.25], ["K", "4a", 0, 0, 0], ["Gd", "4b", 0.5, 0.5, 0.5], ["Cl", "24e", 0.2626, 0, 0]], "relaxed_in": "r²SCAN+rVV10", "starting_structure": "a calculated one from the Alexandria database"}, "values": {"mean_charges_e": {"Cs": 0.9, "K": 0.84, "Gd": 2.09, "Cl": -0.79}, "mean_basin_volumes_Å3": {"Cs": 42.9, "K": 18.7, "Gd": 15.7, "Cl": 36.9}}, "ground_state": {"method": "r²SCAN+rVV10", "program": "our DFT code", "energy_above_hull_meV_per_atom": 17, "magnetic_order": "ferromagnetic", "kind_of_order_is_decided_in_this_method": false}, "notes_on_the_results": {"notes": ["The remaining notes are on the crystal's structure and ground state.", "Another structure of this formula, one from our own calculations in space group P2_1/c, lies 12 meV per atom below the crystal.", "The magnetic order is undecided, since the lowest states are too close to rank with confidence. The spins lie 7.9 Å or more apart and hardly couple, so they would be paramagnetic at all but the lowest temperatures."]}, "run_times": {"this_property": ["Our DFT code, r²SCAN+rVV10 single point with Bader charges (10 atoms, 128 k-points, spin-polarised): 99 s on 4 vCPUs (Intel Xeon)."]}}